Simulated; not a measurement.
{"formula": "FeSe2", "space_group": "Pnnm", "property": "point defect", "of": {"defect": "O on Se's site"}, "method": {"name": "r²SCAN supercell at one k-point, searched from several starting structures in PBEsol, corrected for its size, and set against HSE06's band edges", "program": "VASP 6.6.1, with our DFT code for the band edges and the permittivity, and pydefect 0.10.1 for the correction"}, "notes": ["Charges from +2 to −2 were calculated, in a supercell of 48 atoms whose images lie 9.6 Å apart. There, at one mean-value k-point, away from Γ, VASP relaxed 22 defect structures with PBEsol, and then, with r²SCAN, the best at each charge that the defect held. A relaxation stops, often at its first step in the second functional, once it is predicted to gain under 4 meV more in the first or 8 meV in the second, and that gain is counted. One that runs out of steps may have up to 50 meV left. The size correction (after Kumagai and Oba) uses a static permittivity of 18 to 27 by axis.", "O₂ is taken as no richer than at 1000 K and 1 bar, and all else is at 0 K."], "values": {"host_band_gap_eV": 1.59, "stable_charges": [2, 0, -1, -2], "further_charges_may_be_stable": true, "transition_levels": [{"charges": "+2/0", "above_valence_band_eV": 0.49, "below_conduction_band_eV": 1.1}, {"charges": "0/-1", "above_valence_band_eV": 0.91, "below_conduction_band_eV": 0.68}, {"charges": "-1/-2", "above_valence_band_eV": 1.43, "below_conduction_band_eV": 0.17}], "formation_energy_with_fermi_level_at_valence_band_top_eV": {"+2": 2.0, "+1": 2.5, "0": 2.99, "-1": 3.9, "-2": 5.32}, "formation_energy_with_fermi_level_in_mid_gap_eV": 2.99, "growth_for_these_energies": {"favours_the_defect": "most", "chemical_potentials_from_elements_at_0_K_eV": {"O": -2.17, "Se": 0.0}, "in_equilibrium_with": ["the phases into which the crystal would decompose, in its place", "elemental Se", "solid Fe₄Se₅ from our own calculations", "solid Fe₂O₃ from the Materials Project"]}, "unpaired_electrons": {"+2": 2, "0": null, "-1": 1, "-2": 0}, "capture_of_a_carrier": {"charge_before": -1, "captures": "hole", "zero_phonon_line_eV": 0.91, "relaxation_energy_eV": 0.14, "mean_phonon_energy_meV": 29, "huang_rhys_factor": 4.9, "classical_barrier_to_nonradiative_capture_eV": 1.03, "emission_peak_if_radiative_eV": 0.77, "emission_width_at_300_K_eV": 0.21}}, "structure": {"cell": {"a": 4.783, "b": 5.759, "c": 3.583}, "sites": [["Fe", "2a", 0, 0, 0], ["Se", "4g", 0.2133, 0.3697, 0]], "relaxed_in": "r²SCAN", "starting_structure": "a measured one from the Crystallography Open Database"}, "ground_state": {"method": "r²SCAN", "program": "our DFT code", "energy_above_hull_meV_per_atom": 21, "magnetic_order": "none"}, "notes_on_the_results": {"notes": ["Aligned by the mean electrostatic potential, HSE06's valence-band top lies 0.50 eV below r²SCAN's, and its conduction-band bottom 0.34 eV above r²SCAN's, whose gap is 0.75 eV with the supercell's settings. Unless it is said below, a deep level stays put while those edges move, so its depth changes by that edge's shift.", "The level (+2/0) takes more than one electron at once, but there the charge +1 lies 0.00 eV higher, so near that a negative U isn't shown. At a charge of +2 the hole has a wide orbital made of the band's own states, so that hole's energy is counted from the valence-band top, and moves with it from r²SCAN to HSE06.", "At a charge of 0, it has 3 Fe at 2.15 to 2.26 Å and 1 Se at 2.65 Å, where Se had 3 Fe at 2.37 Å and 1 Se at 2.53 Å. At a charge of −1, with one unpaired electron and 65% of the atoms' spin on one O, three Fe and one Se, it has 3 Fe at 2.02 to 2.54 Å and 1 Se at 2.73 Å, where Se had 3 Fe at 2.37 Å and 1 Se at 2.53 Å, and lies 0.4 Å off the site. At a charge of +2, with two unpaired electrons and 68% of the atoms' spin on two Fe, it has 2 Fe at 1.78 to 1.88 Å, where Se had 3 Fe at 2.37 Å and 1 Se at 2.53 Å (of which 1 Fe is now 2.71 Å away and 1 Se is now 2.82 Å away), and lies 0.4 Å off the site. At a charge of −2, it has 3 Fe at 2.14 to 2.24 Å, where Se had 3 Fe at 2.37 Å and 1 Se at 2.53 Å (of which 1 Se is now 2.93 Å away), and lies 0.4 Å off the site.", "These energies put the crystal 21 meV per atom above its competing phases of other formulas, which is within the functional's error, so it is taken as level with them, which narrows the chemical potentials' range or fixes them.", "At a charge of −1 the defect can capture a hole from the valence-band top, which frees 0.91 eV. The atoms then move, by 1.7 amu^½ Å in mass-weighted distance, and give 0.14 eV to phonons, so the emission peaks at 0.77 eV. By the forces that set off that motion, the phonons' mean energy is 29 meV, and so the Huang–Rhys factor is 4.9. That makes the band 0.15 eV wide at half its height in the cold, and 0.21 eV at 300 K. The two states' parabolas cross 1.0 eV up, which is the classical barrier to capture without light. Any error in HSE06's gap passes into these energies. Stiff modes rule the phonons' mean energy, so the Huang–Rhys factor is a lower bound. In our tests in GaN, this method's emission peaks were 0.15 to 0.9 eV too low.", "The spin isn't settled, since with two unpaired electrons the charge of 0 lies only about 0.10 eV higher than with none. This method has missed carriers that trap themselves on low-spin Co in its oxides, so it may miss one on Fe here, and a level near a band edge may in truth be deeper. That near the conduction-band bottom, and at so high a charge, (−1/−2) may not lie in the gap at all, given the error of the correction for the cell's size.", "The level (−1/−2) lies inside r²SCAN's own conduction band, and would leave the gap if it moved with that edge to HSE06's. Each charge's spin was chosen at a k-point that splits degenerate levels, and in PBEsol unless another came close there, so a higher one may be the true one. An electron that might trap itself beside it wasn't sought. Only the nearest neighbours are listed, so longer bonds may be left out. HSE06 may make the gap of a non-magnetic compound of Fe far too wide, as it does pyrite's by over 1 eV, so levels may lie nearer one edge or both than is given. The edges' error also passes into the formation energies of charged states, and of those with a shallow or localised carrier.", "The remaining notes are on the crystal's structure and ground state.", "At its size, the gap in r²SCAN is typically 20 to 40% too narrow, by our tests, and can be under half the real one."], "on_the_method": {"known_error": "This sort of defect wasn't checked systematically, but donors' levels deeper than 0.1 eV were 0.4 eV from measured ones on average, and anion vacancies' 0.6 eV; formation energies were 0.5 eV off for Schottky and Frenkel pairs, nearly all in halides, and a like calculation of neutral oxygen vacancies was 0.8 eV off."}}, "run_times": {"this_property": ["Our DFT code, r²SCAN single point (6 atoms, 90 k-points): 5 s on 4 vCPUs (AMD EPYC).", "Our DFT code, HSE06 single point with band energies (6 atoms, 192 k-points, bands at 8 k-points): 1.9 min on 16 vCPUs (AMD EPYC).", "Our DFT code, r²SCAN single point with band energies (6 atoms, 250 k-points, bands at 4 k-points): 8 s on 4 vCPUs (AMD EPYC).", "Our DFT code, r²SCAN DFPT Γ-point phonons, permittivity and Born charges with their ground state (6 atoms, 240 k-points, further k-points of its own for the field's response): 24 s on 16 vCPUs (AMD EPYC).", "pydefect, finite-size charge corrections, 26 runs: 2 to 3 s each on 4 vCPUs (AMD EPYC), summing to 58 s.", "Its runs, timed or not, include those on the perfect crystal, and any on an element, but not those behind its hull of competing phases."]}}